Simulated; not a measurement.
{"formula": "Nb3W4Mo", "space_group": "P4/mmm", "property": "relaxed structure and formation energy", "method": {"name": "r²SCAN", "program": "our DFT code", "known_error": "On alloys and other crystals with few anions or none in our tests, it missed measured formation enthalpies by 0.05 eV per atom and volumes by 1.5% on average. Its competing phases and elements may have used any of our builds. Put on one zero, their energies agreed within 0.13 meV per atom in nine of ten, but about one magnetic run in fifty ended in another state."}, "notes": ["A learned potential took the relaxation's first steps, and DFT finished it. No distortion of lower symmetry was looked for, except any that an order of spins or orbitals brings, so the crystal may be unstable against one.", "The values with spin–orbit coupling rest on a further run, with no atom moved. All the others leave it out. In our tests on six compounds, our DFT code and VASP differed by 0.01 eV per atom on average in the coupling's effect on the formation energy.", "The hull is built from a list of measured and predicted phases of these elements, in the same method. Most of those were relaxed by a learned potential and then loosely by DFT, which in a few left the potential's cell as it was.", "In our tests the cohesive energies of 22 transition metals missed by 0.4 eV per atom on average, and a compound carries its elements' errors in proportion.", "The states at the Fermi level are averaged over about 0.1 eV.", "A label such as Nb1 counts that element's sites, in the structure's order.", "The formation energy is relative to bcc Nb, bcc W and bcc Mo.", "Our list of phases has no other structure of this formula, so none was compared."], "structure": {"cell": {"a": 3.208, "c": 12.862}, "sites": [["Nb", "1a", 0, 0, 0], ["Nb", "2g", 0, 0, 0.2517], ["W", "2h", 0.5, 0.5, 0.1267], ["W", "2h", 0.5, 0.5, 0.3794], ["Mo", "1b", 0, 0, 0.5]], "relaxed_in": "r²SCAN", "before_relaxation": {"source": "a calculated one from the Alexandria database", "space_group": "P4/mmm", "cell": {"a": 3.224, "c": 12.923}, "sites": [["Nb", "1a", 0, 0, 0], ["Nb", "2g", 0, 0, 0.2518], ["W", "2h", 0.5, 0.5, 0.1267], ["W", "2h", 0.5, 0.5, 0.3793], ["Mo", "1b", 0, 0, 0.5]]}}, "values": {"formation_energy_eV_per_atom": -0.044, "energy_above_hull_meV_per_atom": 35, "cohesive_energy_eV_per_atom": 7.14, "band_gap_eV": 0.0, "states_at_fermi_level_per_eV_per_atom": 0.47, "unenhanced_sommerfeld_coefficient_mJ_per_K2_per_mol_of_atoms": 1.1, "density_g_per_cm3": 13.93, "volume_Å3_per_atom": 16.54, "magnetic_order": "none", "formation_energy_with_spin_orbit_eV_per_atom": -0.033, "band_gap_with_spin_orbit_eV": 0.0, "states_at_fermi_level_with_spin_orbit_per_eV_per_atom": 0.46, "dimensions_of_bonding": 3, "is_polar": false, "nearest_neighbours_Å": {"W–Mo": 2.75, "Nb–W": 2.78}, "neighbours": {"Nb1": "8 W at 2.79 Å and 6 Nb (4 at 3.21 and 2 at 3.24 Å)", "Nb2": "8 W (4 at 2.78 and 4 at 2.80 Å), 1 Mo at 3.19 Å and 5 Nb (4 at 3.21 and 1 at 3.24 Å)", "W1": "8 Nb (4 at 2.78 and 4 at 2.79 Å) and 6 W (4 at 3.21, 1 at 3.25 and 1 at 3.26 Å)", "W2": "4 Mo at 2.75 Å, 4 Nb at 2.80 Å and 6 W (1 at 3.10, 4 at 3.21 and 1 at 3.25 Å)", "Mo": "8 W at 2.75 Å, 2 Nb at 3.19 Å and 4 Mo at 3.21 Å"}, "lowest_mixture_of_other_formulas": [{"formula": "NbW3", "space_group": "Fm-3m", "share_of_atoms": 0.333, "formation_energy_eV_per_atom": -0.062, "structure_is_by_analogy": true}, {"formula": "NbW", "space_group": "Fd-3m", "share_of_atoms": 0.333, "formation_energy_eV_per_atom": -0.058, "structure_is_from": "OQMD"}, {"formula": "Nb3W2Mo3", "space_group": "Immm", "share_of_atoms": 0.333, "formation_energy_eV_per_atom": -0.117, "structure_is_by_analogy": true}], "energy_above_that_mixture_meV_per_atom": 35}, "notes_on_the_results": {"notes": ["No lower state came from starting with parallel spins."]}, "run_times": {"relaxation_and_ground_state": ["The learned potential PET-MAD, first guess at the structure, which DFT may not use (8 atoms): 14 s on 4 vCPUs (AMD EPYC).", "Our DFT code, r²SCAN single point, 5 runs (8 atoms): from 8 s (256 k-points, light settings) to 15 s (676 k-points) on 4 vCPUs (Intel Xeon), summing to 61 s.", "Our DFT code, r²SCAN relaxation (8 atoms, 256 k-points, 5 steps): 14 s on 4 vCPUs (Intel Xeon).", "Our DFT code, r²SCAN single point with band energies (8 atoms, 324 k-points, bands at 175 k-points): 20 s on 4 vCPUs (Intel Xeon).", "Our DFT code, r²SCAN single point with density of states (8 atoms, 243 k-points, 1,944-point k-mesh for the density of states): 18 s on 4 vCPUs (Intel Xeon).", "Our DFT code, r²SCAN+SOC single point with density of states (8 atoms, 243 k-points, 1,944-point k-mesh for the density of states): 21 s on 16 vCPUs (Intel Xeon).", "Together these used 14 vCPU-minutes."]}}